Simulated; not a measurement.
{"formula": "Pb2(HF2)(PF6)F2", "space_group": "P-1", "property": "electric field gradients and quadrupole couplings", "method": {"name": "r²SCAN+rVV10", "program": "dft", "known_error": "In our tests on 74 crystals, 83 quadrupole couplings of various elements lay typically 10% from the measured ones, and within 25% four times in five, though small ones can be far off."}, "notes": ["The gradients are for atoms at rest. Vzz is the tensor's principal value of largest size. A coupling is the size of eQVzz/h, for the isotope's tabulated quadrupole moment Q (Stone, IAEA, INDC(NDS)-0833, 2021). A site's number counts its element's sites in the structure's order.", "Spin–orbit coupling is left out, which can move the gradients at and beside Pb. In our tests it moved some heavy elements' by next to nothing, and Bi's in Bi₂Se₃ by over half.", "We haven't compared a gradient at Pb with measurement, so the known error doesn't cover it.", "Our tests had no ²H.", "The remaining notes are on the crystal's structure and ground state.", "Without spin–orbit coupling, the gap in r²SCAN+rVV10 of a halide of Tl or Pb is typically about 10% too narrow.", "With spin–orbit coupling a gap in r²SCAN+rVV10 is usually too narrow, so it needn't be nearer the real one than the gap without."], "caution": "Some of these results are doubtful; see the notes after them.", "structure": {"cell": {"a": 4.527, "b": 4.704, "c": 8.717, "alpha": 86.41, "beta": 76.56, "gamma": 81.91}, "sites": [["Pb", "2i", 0.3289, 0.5304, 0.3093], ["P", "1a", 0, 0, 0], ["H", "1f", 0.5, 0, 0.5], ["F", "2i", 0.073, 0.1007, 0.1599], ["F", "2i", 0.1565, 0.2634, 0.9011], ["F", "2i", 0.2126, 0.5209, 0.5842], ["F", "2i", 0.3253, 0.797, 0.963], ["F", "2i", 0.392, 0.0253, 0.3936]], "relaxed_in": "r²SCAN+rVV10", "starting_structure": "a calculated one from the Materials Project"}, "values": {"sites": {"Pb": {"Vzz_1e21_V_per_m2": -16.9, "asymmetry": 0.76}, "P": {"Vzz_1e21_V_per_m2": -0.159, "asymmetry": 0.87}, "H": {"Vzz_1e21_V_per_m2": 0.88, "asymmetry": 0.23, "Vzz_axis": "towards a neighbouring F", "isotope": "2H", "quadrupole_coupling_size_MHz": 0.061, "highest_NQR_line_MHz": 0.049}, "F1": {"Vzz_1e21_V_per_m2": 19.0, "asymmetry": 0.08}, "F2": {"Vzz_1e21_V_per_m2": 19.3, "asymmetry": 0.05}, "F3": {"Vzz_1e21_V_per_m2": -5.39, "asymmetry": 0.18}, "F4": {"Vzz_1e21_V_per_m2": 19.1, "asymmetry": 0.11}, "F5": {"Vzz_1e21_V_per_m2": 8.94, "asymmetry": 0.9}}}, "ground_state": {"method": "r²SCAN+rVV10", "program": "dft", "energy_above_hull_meV_per_atom": 0, "magnetic_order": "none"}, "notes_on_the_results": {"notes": ["Where the asymmetry is near 1, Vzz's sign and axis say little."]}, "run_times": {"this_property": ["r²SCAN+rVV10 single point with electric field gradients (14 atoms, 240 k-points): 8 s on 16 vCPUs (AMD EPYC)."]}}